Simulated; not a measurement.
{"formula": "Y3PdGa3Si2", "space_group": "P-62m", "property": "orbital make-up of the electronic states", "method": {"name": "r²SCAN, with Löwdin's projections of the states", "program": "our DFT code", "known_error": "In our tests on 61 crystals, our DFT code and VASP agreed within 0.05 eV on a centre and 1 point on a share nine times in ten, but another choice of orbitals often changes a share by 10 to 60% of itself, and typically moves a centre by 0.1 eV, or by 0.3 for an early metal's d and 0.7 for a metal's p."}, "notes": ["Our DFT code projects the states on free atoms' orbitals, made orthogonal by Löwdin's method, and our own script averages over energy, so counts and shares are approximate.", "A shell's centre is the mean energy of the middle 80% of its filled states, over all its element's atoms, and its marks are the means around their 10% and 90% points. Its count includes its share of the bonds, so a formally empty shell has one too.", "Energies are from the Fermi level, and states are counted down to −12 eV, or −17 for Y 4d, Ga 4s, Ga 4p and Si 3p. A shell may have gaps between its marks, so its centre is a mean and needn't be a level. Weight in a distant band can pull a mark far out, and the centre too.", "Densities of states are of both spins, and are converged to about 5%, except beside narrow peaks and in dips. Those at the Fermi level are averaged over about 0.1 eV, so beside a steep edge they take in its tail.", "The rest of the states lies in shells that aren't named, such as most elements' outer s, or in no orbital, as between the atoms. Most metals' empty p shells aren't projected on, so their neighbours' counts and shares take in part of that weight.", "The d shell of Y is wide enough to take in part of the neighbours' states, so its weight in the filled states and at the Fermi level can be too high."], "structure": {"cell": {"a": 6.889, "c": 4.225}, "sites": [["Y", "3f", 0.415, 0, 0], ["Pd", "1a", 0, 0, 0], ["Ga", "3g", 0.7589, 0, 0.5], ["Si", "2d", "1/3", "2/3", 0.5]], "relaxed_in": "r²SCAN", "starting_structure": "a calculated one from the Alexandria database"}, "values": {"filled_shells": {"Y 4d": {"electrons_per_atom": 2.2, "centre_eV": -2.81, "lower_mark_eV": -7.5, "upper_mark_eV": -0.4}, "Pd 4d": {"electrons_per_atom": 9.2, "centre_eV": -3.99, "lower_mark_eV": -5.1, "upper_mark_eV": -2.7}, "Ga 4s": {"electrons_per_atom": 1.1, "centre_eV": -7.06, "lower_mark_eV": -9.8, "upper_mark_eV": -2.2}, "Ga 4p": {"electrons_per_atom": 2.2, "centre_eV": -3.61, "lower_mark_eV": -8.2, "upper_mark_eV": -1.0}, "Si 3p": {"electrons_per_atom": 2.9, "centre_eV": -3.16, "lower_mark_eV": -6.5, "upper_mark_eV": -1.5}}, "states_at_the_fermi_level_per_eV_per_atom": 0.37, "mean_states_per_eV_per_atom_in_ranges_from_the_fermi_level": {"−1.5 to 0 eV": 0.33, "−0.3 to 0 eV": 0.42, "0 to 0.3 eV": 0.45, "0 to 1.5 eV": 0.55}, "shares_at_the_fermi_level_percent": {"Y 4d": 46, "Ga 4p": 19, "Si 3p": 10, "Pd 4d": 9, "Ga 4s": 8, "the rest": 8}, "states_at_the_fermi_level_per_eV_per_atom_of_its_element": {"Y 4d": 0.51, "Pd 4d": 0.3, "Ga 4s": 0.092, "Ga 4p": 0.21, "Si 3p": 0.16}}, "ground_state": {"method": "r²SCAN", "program": "our DFT code", "energy_above_hull_meV_per_atom": 84, "magnetic_order": "none"}, "notes_on_the_results": {"notes": ["Within 1.5 eV of the Fermi level the density of states, per eV and atom and averaged over about 0.1 eV, is highest (1.03) at +1.25 eV. Within 1.5 eV of the Fermi level it is lowest (0.17) at −0.85 eV."]}, "run_times": {"this_property": ["Our DFT code, r²SCAN single point with density of states (9 atoms, 324 k-points, 1,936-point k-mesh for the density of states): 19 s on 16 vCPUs (AMD EPYC)."]}}